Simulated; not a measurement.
{"material": "amorphous SiO₂/largely crystalline HfO₂ with an oxide layer of 50% Ge and 50% Ho", "family": "dipole layers between amorphous silica and largely crystalline hafnia", "design": {"dopant": "Ho", "codopant": "Ge", "share": 50}, "added_cations_1e14_per_cm2": {"Ge": 3.63, "Ho": 3.63}, "method": "Learned potentials made this structure. NEP89 quenched the two films, and PET-MAD relaxed them, and then, with every mass set to 25 u, melted the middle of the stack at 5000 K, held it at 3200 K for 4.5 ps, cooled it to 1400 K in 9 ps and then to 100 K, and relaxed it. r²SCAN in our DFT code at 500 eV (PAW, Γ point, dipole correction) then relaxed it for up to 12 steps, towards 0.12 eV/Å. Atoms tagged 0 stayed where the potentials put them, and those tagged 2 moved as one body. The undoped stacks' and crystalline oxides' values were calculated beforehand in our DFT code, with the same PAW files. A threshold shift is the vacuum step of a blank, which is the same stack with a layer of HfO₂, less this stack's. The learned potential is poor for open 4f shells, so it melted Y in place of Ho, and only the DFT relaxation tells the two apart. There Ho is trivalent, with its 4f electrons held in the core, so their levels are left out of the gap.", "check_against_measurements": "This method missed its check: for six elements, differences between mean shifts were 0.32 V off, where 0.25 was allowed and predicting no change gives 0.44. That supports a large change's direction, and not its size. The other quantities are unchecked. No measured shift was compared for Ge. No measured shift was compared for Ho.", "limits": "There is no silicon channel, gate metal or fixed charge, and the layer was put at the interface by hand. The potentials have no explicit long-range electrostatics. PET-MAD's energies favour large dipoles more than r²SCAN's do, so it probably exaggerates differences between layers. The slab's free faces can set its gap. The melt's height is fixed by an assumed volume for each oxide, which the added thickness mostly repeats.", "note": "This is one small glass. Its step scatters from glass to glass by 0.6 to 1.2 V, depending on the layer, so only the mean of many is a prediction. A state's shares are as our DFT code divides it among the atoms, and another division would give other shares.", "caution": "Some of these results are doubtful; see the notes after them.", "zero_of_the_shifts": "The blank only adds HfO₂ to HfO₂, which should shift nothing, yet its vacuum step lies 0.26 ± 0.05 V from that of the stack with no layer, for an unknown cause. So the zero of these shifts is unsure by about that much, and those from the blank were mostly more negative than the measured ones. This layer's mean shift is negative from the blank and positive from the stack with no layer, so the calculation doesn't show which way it moves a threshold.", "threshold_shift_of_all_cells_V": {"mean": -0.225, "standard_error": 0.069, "cells": 126, "mean_from_the_stack_with_no_layer": 0.033}, "r2SCAN": {"vacuum_step_hafnia_less_silica_eV": -1.046, "slab_gap_eV": 3.54, "highest_filled_state_shares": {"Si": 0.0, "O": 0.95, "Hf": 0.03, "Ge": 0.0, "Ho": 0.02}, "lowest_empty_state_shares": {"Si": 0.02, "O": 0.58, "Hf": 0.13, "Ge": 0.25, "Ho": 0.02}, "threshold_shift_V": -0.358, "largest_force_left_eV_per_angstrom": 0.073, "dopants": {"Ge": {"effective_coordination_number": 3.95, "oxygen_bond_angstrom": 1.756, "share_of_its_oxygens_on_Si": 0.36, "share_of_its_oxygens_on_Hf": 0.57}, "Ho": {"effective_coordination_number": 5.98, "oxygen_bond_angstrom": 2.271, "share_of_its_oxygens_on_Si": 0.13, "share_of_its_oxygens_on_Hf": 0.87}}, "Si_O_Si_bridges": 43, "oxygens_on_one_Si": 10, "O_O_bonds": 0}, "structure_from_the_learned_potentials": {"cell_angstrom": [10.5, 10.5, 29.0], "elements": "Si O Si O O Si Si O Si O O O O Si O Si O O O O Si O Si O O Si Si Si O O O O Si O O Si O O O Si O O O Si O Si O O O O O O O Si Si O O O O O O O Si Si Si O Si O O Si O O O Hf O O O Hf Hf O Hf O O O O O O O O O O Hf O O O Hf O O O Hf O O O O O Hf O O O Hf O Hf O Hf Hf O Hf O O O O O Hf Hf O Hf Hf O O O Hf O Hf Hf O O Hf O O O Hf O Hf Hf O O O Ge O Ho O O O O O Ho O Ge Ge Ho O O O Ho Ge O", "tags": "0000110001101111111110100001111010101101010011010100110011100000000011001221112122121221222111111121221122212212212212111222111122122112212221111111111111111111111111", "positions_angstrom": [[4.75, 7.036, 8.581], [2.42, 5.132, 5.835], [0.911, 1.338, 6.1], [9.968, 1.146, 5.331], [7.811, 0.71, 12.075], [7.248, 5.579, 9.238], [4.015, 5.354, 6.213], [6.361, 6.863, 8.791], [9.177, 10.267, 5.764], [1.83, 8.952, 9.573], [7.447, 4.232, 15.408], [8.077, 5.046, 7.934], [0.133, 3.187, 12.584], [4.086, 0.802, 10.607], [6.436, 4.596, 10.289], [1.958, 9.485, 11.11], [2.757, 4.212, 10.494], [10.239, 7.71, 9.842], [4.361, 0.932, 9.04], [2.538, 0.493, 10.954], [1.672, 4.67, 9.349], [4.184, 5.686, 7.822], [4.627, 8.456, 11.319], [8.884, 2.545, 8.046], [4.571, 6.675, 5.425], [6.017, 2.934, 6.188], [1.333, 4.062, 6.429], [6.744, 3.137, 14.493], [3.09, 8.584, 11.914], [5.544, 7.991, 12.537], [5.01, 10.014, 11.003], [9.097, 10.41, 7.404], [9.984, 4.018, 11.337], [2.568, 8.235, 5.444], [4.426, 2.219, 11.321], [8.727, 3.839, 7.072], [8.68, 3.086, 11.013], [6.929, 1.347, 9.755], [7.56, 3.459, 5.983], [9.436, 6.918, 11.015], [10.188, 4.301, 6.435], [6.746, 3.374, 12.854], [1.618, 2.688, 5.594], [0.97, 7.788, 8.797], [1.655, 6.28, 9.0], [8.218, 1.52, 10.744], [4.386, 8.223, 7.521], [9.373, 10.148, 17.489], [6.209, 0.022, 7.44], [9.481, 0.861, 9.878], [0.701, 8.116, 7.262], [10.209, 9.089, 5.244], [0.284, 4.069, 9.932], [3.653, 3.604, 11.705], [6.171, 10.5, 5.81], [0.667, 1.459, 7.7], [8.371, 6.141, 10.162], [4.679, 4.754, 12.148], [4.326, 7.471, 10.067], [5.818, 1.536, 5.348], [7.659, 10.104, 5.234], [1.819, 3.884, 7.95], [4.148, 8.184, 5.898], [5.887, 1.155, 8.549], [1.2, 8.951, 5.958], [4.926, 4.071, 5.795], [9.696, 1.158, 8.29], [5.078, 9.391, 5.308], [10.088, 5.597, 11.82], [6.313, 4.665, 11.954], [1.77, 10.483, 5.97], [5.759, 2.565, 7.758], [6.622, 9.624, 17.889], [4.292, 2.526, 23.342], [0.292, 9.53, 21.754], [4.153, 3.919, 19.509], [5.313, 0.152, 14.034], [5.492, 9.658, 19.618], [6.958, 7.776, 22.239], [5.987, 7.704, 19.749], [4.295, 6.025, 23.341], [3.149, 0.777, 23.764], [1.525, 0.835, 20.11], [5.591, 7.775, 23.711], [1.355, 2.093, 15.002], [0.294, 6.028, 21.753], [5.543, 9.529, 21.755], [9.69, 4.43, 18.901], [0.34, 4.276, 23.708], [8.068, 2.526, 21.95], [8.071, 6.027, 21.948], [0.15, 1.042, 16.476], [3.284, 6.401, 18.86], [3.59, 1.052, 16.624], [6.703, 4.354, 20.13], [4.991, 5.72, 19.643], [5.811, 5.707, 17.818], [7.844, 9.391, 14.188], [8.399, 4.277, 23.761], [0.329, 6.047, 19.697], [5.54, 2.528, 21.755], [3.151, 7.777, 23.763], [9.581, 6.968, 14.703], [1.461, 7.758, 20.099], [0.289, 2.525, 21.751], [9.544, 2.525, 23.338], [3.148, 4.277, 23.766], [2.768, 10.228, 14.154], [5.59, 4.275, 23.711], [9.547, 9.526, 23.342], [6.84, 0.719, 20.074], [9.544, 6.025, 23.338], [0.342, 0.778, 23.71], [7.731, 7.432, 13.659], [1.707, 4.277, 22.238], [2.821, 9.527, 21.951], [2.794, 0.65, 18.434], [5.543, 6.026, 21.754], [1.409, 9.71, 17.742], [7.546, 1.698, 14.668], [1.405, 4.304, 20.162], [8.401, 0.778, 23.766], [4.294, 9.527, 23.34], [6.957, 0.777, 22.24], [1.029, 6.924, 16.661], [0.235, 2.709, 19.54], [6.162, 7.563, 17.126], [1.239, 2.017, 17.886], [2.818, 2.527, 21.953], [2.822, 6.026, 21.951], [5.577, 2.655, 19.673], [5.591, 0.778, 23.713], [1.707, 0.776, 22.236], [2.624, 7.872, 17.83], [1.34, 4.95, 14.605], [8.069, 9.527, 21.957], [1.709, 7.776, 22.237], [6.202, 7.568, 15.131], [8.4, 7.774, 23.765], [0.342, 7.778, 23.709], [6.957, 4.276, 22.237], [9.367, 1.195, 19.596], [3.798, 1.468, 14.772], [7.921, 0.91, 18.21], [5.173, 2.847, 14.872], [4.059, 7.947, 16.486], [9.156, 2.149, 16.99], [0.768, 6.538, 14.93], [1.82, 7.748, 14.168], [7.762, 4.507, 17.505], [2.858, 3.086, 13.085], [0.099, 9.894, 15.121], [7.967, 6.813, 17.026], [9.761, 7.557, 18.9], [4.364, 1.017, 19.583], [4.339, 8.512, 14.33], [6.714, 2.524, 18.008], [1.277, 3.387, 13.847], [1.223, 9.442, 13.894], [0.032, 9.598, 19.569], [0.746, 9.54, 12.198], [7.101, 5.858, 12.654], [3.7, 9.281, 18.811], [9.58, 8.137, 16.741], [7.104, 0.343, 13.666], [8.86, 7.928, 12.087]]}, "structure_after_r2SCAN": {"cell_angstrom": [10.5, 10.5, 29.0], "elements": "Si O Si O O Si Si O Si O O O O Si O Si O O O O Si O Si O O Si Si Si O O O O Si O O Si O O O Si O O O Si O Si O O O O O O O Si Si O O O O O O O Si Si Si O Si O O Si O O O Hf O O O Hf Hf O Hf O O O O O O O O O O Hf O O O Hf O O O Hf O O O O O Hf O O O Hf O Hf O Hf Hf O Hf O O O O O Hf Hf O Hf Hf O O O Hf O Hf Hf O O Hf O O O Hf O Hf Hf O O O Ge O Ho O O O O O Ho O Ge Ge Ho O O O Ho Ge O", "tags": "0000110001101111111110100001111010101101010011010100110011100000000011001221112122121221222111111121221122212212212212111222111122122112212221111111111111111111111111", "positions_angstrom": [[4.75, 7.036, 8.581], [2.42, 5.132, 5.835], [0.911, 1.338, 6.1], [9.968, 1.146, 5.331], [7.824, 0.783, 12.119], [7.238, 5.57, 9.21], [4.015, 5.354, 6.213], [6.361, 6.863, 8.791], [9.177, 10.267, 5.764], [1.841, 8.965, 9.513], [7.323, 4.457, 15.15], [8.077, 5.046, 7.934], [0.077, 3.331, 12.459], [4.011, 0.875, 10.536], [6.388, 4.57, 10.19], [1.919, 9.534, 11.028], [2.655, 4.247, 10.463], [10.21, 7.739, 9.814], [4.328, 1.008, 8.982], [2.467, 0.548, 10.859], [1.608, 4.713, 9.311], [4.184, 5.686, 7.822], [4.603, 8.531, 11.219], [8.884, 2.545, 8.046], [4.571, 6.675, 5.425], [6.017, 2.934, 6.188], [1.333, 4.062, 6.429], [6.645, 3.254, 14.373], [3.07, 8.658, 11.855], [5.558, 8.111, 12.407], [4.942, 10.084, 10.898], [9.097, 10.41, 7.404], [9.877, 4.171, 11.252], [2.568, 8.235, 5.444], [4.317, 2.267, 11.313], [8.727, 3.839, 7.072], [8.628, 3.15, 10.942], [6.904, 1.334, 9.773], [7.56, 3.459, 5.983], [9.34, 7.016, 10.99], [10.188, 4.301, 6.435], [6.681, 3.362, 12.718], [1.618, 2.688, 5.594], [0.97, 7.788, 8.797], [1.67, 6.309, 8.966], [8.204, 1.559, 10.748], [4.386, 8.223, 7.521], [9.0, 10.568, 17.083], [6.209, 0.022, 7.44], [9.464, 0.888, 9.882], [0.701, 8.116, 7.262], [10.209, 9.089, 5.244], [0.167, 4.228, 9.842], [3.578, 3.68, 11.65], [6.171, 10.5, 5.81], [0.667, 1.459, 7.7], [8.378, 6.084, 10.146], [4.632, 4.818, 12.031], [4.28, 7.479, 10.04], [5.818, 1.536, 5.348], [7.659, 10.104, 5.234], [1.819, 3.884, 7.95], [4.148, 8.184, 5.898], [5.887, 1.155, 8.549], [1.2, 8.951, 5.958], [4.926, 4.071, 5.795], [9.696, 1.158, 8.29], [5.078, 9.391, 5.308], [10.043, 5.733, 11.815], [6.252, 4.66, 11.84], [1.77, 10.483, 5.97], [5.759, 2.565, 7.758], [6.271, 10.091, 17.471], [3.934, 3.016, 22.886], [-0.067, 10.02, 21.298], [3.808, 4.346, 19.023], [5.199, 0.278, 13.885], [5.158, 10.144, 19.182], [6.6, 8.266, 21.783], [5.612, 8.154, 19.23], [3.936, 6.515, 22.885], [2.79, 1.267, 23.308], [1.145, 1.297, 19.708], [5.233, 8.264, 23.255], [1.182, 2.278, 14.796], [-0.064, 6.518, 21.297], [5.184, 10.019, 21.299], [9.294, 4.971, 18.497], [-0.019, 4.766, 23.252], [7.71, 3.016, 21.494], [7.712, 6.516, 21.492], [-0.075, 1.376, 16.22], [2.912, 6.824, 18.471], [3.423, 1.386, 16.382], [6.362, 4.817, 19.671], [4.604, 6.148, 19.233], [5.463, 6.116, 17.44], [7.685, 9.456, 14.285], [8.04, 4.766, 23.305], [-0.006, 6.53, 19.198], [5.181, 3.017, 21.299], [2.792, 8.267, 23.307], [9.377, 7.128, 14.5], [1.128, 8.275, 19.597], [-0.07, 3.015, 21.295], [9.185, 3.015, 22.882], [2.789, 4.767, 23.31], [2.594, 10.452, 13.924], [5.231, 4.765, 23.255], [9.188, 10.015, 22.886], [6.509, 1.2, 19.628], [9.185, 6.515, 22.882], [-0.016, 1.267, 23.254], [7.435, 7.498, 13.527], [1.349, 4.766, 21.782], [2.462, 10.017, 21.495], [2.474, 1.152, 18.151], [5.184, 6.516, 21.298], [1.048, 10.275, 17.345], [7.426, 1.804, 14.693], [1.005, 4.76, 19.693], [8.042, 1.268, 23.31], [3.936, 10.016, 22.884], [6.599, 1.266, 21.784], [0.662, 7.274, 16.55], [-0.192, 3.175, 19.021], [5.847, 7.976, 16.848], [1.027, 2.519, 17.514], [2.459, 3.017, 21.497], [2.463, 6.515, 21.495], [5.25, 3.113, 19.222], [5.232, 1.268, 23.257], [1.348, 1.266, 21.78], [2.284, 8.37, 17.561], [1.196, 5.17, 14.567], [7.711, 10.017, 21.501], [1.35, 8.266, 21.781], [5.815, 7.66, 14.86], [8.041, 8.264, 23.309], [-0.017, 8.268, 23.253], [6.598, 4.766, 21.781], [9.03, 1.573, 19.258], [3.669, 1.666, 14.539], [7.609, 1.37, 17.808], [5.071, 3.006, 14.688], [3.782, 8.441, 16.251], [9.051, 2.647, 16.91], [0.54, 6.755, 14.831], [1.624, 7.966, 14.098], [7.42, 4.988, 17.221], [2.771, 3.287, 13.045], [-0.14, 10.189, 14.841], [7.644, 7.209, 16.638], [9.34, 8.067, 18.536], [4.045, 1.48, 19.283], [4.09, 8.702, 14.103], [6.409, 2.979, 17.575], [1.161, 3.636, 13.744], [1.047, 9.657, 13.733], [-0.359, 10.059, 19.161], [0.646, 9.567, 12.02], [7.025, 5.866, 12.519], [3.307, 9.77, 18.551], [9.204, 8.569, 16.334], [7.01, 0.425, 13.671], [8.611, 8.036, 11.959]]}, "notes_on_the_results": {"known_limit": "Where our DFT code holds a lanthanide's 4f shell in the core, it uses pslibrary's PAW files with an added f projector. That projector was set by agreement with VASP, so a repeat in VASP isn't wholly independent. "}, "run_times": ["melt and quench of 2 cells with the learned potential PET-MAD, 64 runs (166 atoms): 2,345 to 5,804 s each on 4 vCPUs (AMD EPYC, Intel Xeon).", "r²SCAN relaxation in our DFT code, 127 runs (166 atoms): 104 to 1,293 s each on 16 vCPUs (AMD EPYC, Intel Xeon).", "HSE06 single point in our DFT code, 4 runs (166 atoms): 643 to 992 s each on 16 vCPUs (AMD EPYC)."]}